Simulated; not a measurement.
{"formula": "GaNbO4", "space_group": "C2/m", "property": "electric field gradients and quadrupole couplings", "method": {"name": "r²SCAN", "program": "dft", "known_error": "In our tests on 74 crystals, 83 quadrupole couplings of various elements lay typically 10% from the measured ones, and within 25% four times in five, though small ones can be far off."}, "notes": ["The gradients are for atoms at rest. Vzz is the tensor's principal value of largest size. A coupling is the size of eQVzz/h, for the isotope's tabulated quadrupole moment Q (Stone, IAEA, INDC(NDS)-0833, 2021). A site's number counts its element's sites in the structure's order.", "The remaining notes are on the crystal's structure and ground state.", "In a wide-gap oxide of Ti, V, Nb, Ta, Mo or W, the gap in r²SCAN is typically 0 to 15% below the measured edge of absorption, by our tests."], "structure": {"cell": {"a": 12.491, "b": 3.795, "c": 6.622, "beta": 107.9}, "sites": [["Ga", "4i", 0.1976, 0, 0.316], ["Nb", "4i", 0.1035, 0, 0.7323], ["O", "4i", 0.0543, 0, 0.3649], ["O", "4i", 0.1379, 0, 0.0162], ["O", "4i", 0.259, 0, 0.6454], ["O", "4i", 0.3621, 0, 0.2979]], "relaxed_in": "r²SCAN", "starting_structure": "a measured one from the Crystallography Open Database"}, "values": {"sites": {"Ga": {"Vzz_1e21_V_per_m2": 1.98, "asymmetry": 0.03, "Vzz_axis": "towards a neighbouring O", "isotope": "69Ga", "quadrupole_coupling_size_MHz": 8.17, "highest_NQR_line_MHz": 4.09}, "Nb": {"Vzz_1e21_V_per_m2": -3.01, "asymmetry": 0.42, "isotope": "93Nb", "quadrupole_coupling_size_MHz": 23.3, "highest_NQR_line_MHz": 3.82}, "O1": {"Vzz_1e21_V_per_m2": 4.23, "asymmetry": 0.29, "isotope": "17O", "quadrupole_coupling_size_MHz": 2.62, "highest_NQR_line_MHz": 0.773}, "O2": {"Vzz_1e21_V_per_m2": 3.17, "asymmetry": 0.15, "isotope": "17O", "quadrupole_coupling_size_MHz": 1.96, "highest_NQR_line_MHz": 0.587}, "O3": {"Vzz_1e21_V_per_m2": 3.0, "asymmetry": 0.21, "isotope": "17O", "quadrupole_coupling_size_MHz": 1.85, "highest_NQR_line_MHz": 0.552}, "O4": {"Vzz_1e21_V_per_m2": -4.23, "asymmetry": 0.77, "isotope": "17O", "quadrupole_coupling_size_MHz": 2.62, "highest_NQR_line_MHz": 0.719}}}, "ground_state": {"method": "r²SCAN", "program": "dft", "energy_above_hull_meV_per_atom": 0, "magnetic_order": "none"}, "notes_on_the_results": {"notes": ["By Löwdin's projections, Ga's p orbital along the axis of Vzz holds 0.42 electrons, and the two across it 0.43 each on average. These counts move charge from anions to cations, so they compare only between sites with like neighbours, and to about 0.03 electron. So small an imbalance says little about the gradient.", "The remaining notes are on the crystal's structure and ground state.", "The crystal's relaxation began in space group C2 with 12 atoms in the primitive cell, and ended within 0.03 Å of the higher symmetry of space group C2/m."]}, "run_times": {"this_property": ["r²SCAN single point with electric field gradients (12 atoms, 270 k-points): 10 s on 4 vCPUs (AMD EPYC).", "r²SCAN single point (12 atoms, 270 k-points): 13 s on 4 vCPUs (AMD EPYC).", "Together these used 92 vCPU-seconds."]}}